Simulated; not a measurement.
{"formula": "BiInS2", "space_group": "R-3m", "property": "electric field gradients and quadrupole couplings", "method": {"name": "r²SCAN+rVV10", "program": "dft", "known_error": "These runs use's own PAW data, which differ from the ground state's."}, "notes": ["Spin–orbit coupling is left out, which can move the gradients at and beside Bi and In. In our tests it moved some heavy elements' by next to nothing, and Bi's in Bi₂Se₃ by over half.", "The remaining notes are on the crystal's structure and ground state.", "The ground state's two gaps alone don't show whether spin–orbit coupling has inverted the bands."], "caution": "Some of these results are doubtful; see the notes after them.", "values": {"sites": {"Bi": {"Vzz_1e21_V_per_m2": 0.64, "asymmetry": 0.0, "Vzz_axis": "along c", "isotope": "209Bi", "quadrupole_coupling_size_MHz": 6.57, "highest_NQR_line_MHz": 1.1}, "In": {"Vzz_1e21_V_per_m2": -1.95, "asymmetry": 0.0, "isotope": "115In", "quadrupole_coupling_size_MHz": 36.5, "highest_NQR_line_MHz": 6.08}, "S": {"Vzz_1e21_V_per_m2": 0.16, "asymmetry": 0.0, "isotope": "33S", "quadrupole_coupling_size_MHz": 0.266, "highest_NQR_line_MHz": 0.133}}}, "structure": {"cell": {"a": 4.097, "c": 21.12}, "sites": [["Bi", "3a", 0, 0, 0], ["In", "3b", 0, 0, 0.5], ["S", "6c", 0, 0, 0.2576]], "relaxed_in": "r²SCAN+rVV10", "starting_structure": "a calculated one from the Alexandria database"}, "ground_state": {"method": "r²SCAN+rVV10", "program": "dft", "energy_above_hull_meV_per_atom": 166, "magnetic_order": "none"}, "notes_on_the_results": {"notes": ["The gradients are for atoms at rest. Vzz is the tensor's principal value of largest size. A coupling is the size of eQVzz/h, for the isotope's tabulated quadrupole moment Q (Stone, IAEA, INDC(NDS)-0833, 2021, and for Bi arXiv:2503.19488).", "By Löwdin's projections in the DFT code, Bi's p orbital along the axis of Vzz holds 0.73 electrons, and the two across it 0.75 each on average. These counts move charge from anions to cations, so they compare only between sites with like neighbours, and to about 0.03 electron. In our tests an imbalance of under 0.2 electron followed the gradient poorly.", "At In and S, a coarser mesh of k-points may change the gradient by up to a quarter, or by 0.04 × 10²¹ V/m² where it is small.", "The remaining notes are on the crystal's structure and ground state.", "Another structure of this formula, one from Alexandria in space group P2_1/m, lies 136 meV per atom below the crystal.", "The ground state's bands, in r²SCAN+rVV10, touch or overlap only slightly, and that functional can close a real gap."]}, "run_times": {"this_property": ["r²SCAN+rVV10 single point with electric field gradients (4 atoms, 10,976 k-points): 69 s on 4 vCPUs (Intel Xeon).", "r²SCAN+rVV10 single point with electric field gradients on a coarser k-mesh as a check (4 atoms, 4,000 k-points): 32 s on 4 vCPUs (Intel Xeon).", "r²SCAN+rVV10 single point (4 atoms, 400 k-points): 7 s on 4 vCPUs (AMD EPYC).", "Together these used 7.2 vCPU-minutes."]}}